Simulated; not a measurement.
{"formula": "Ta2VMo6", "space_group": "C2/m", "property": "Bader charges", "method": {"name": "r²SCAN, with Bader's analysis of the density", "program": "our DFT code", "known_error": "In our tests on over 100 crystals, our DFT code's and VASP's mean charges of an element differed by 0.01 e in the median, and by about 0.3 e at most, in perchlorates, where our DFT code's match a calculation with all the electrons."}, "notes": ["Sites are numbered by element in the order of the structure's list, and are given only where an element's atoms differ by 0.05 e or more.", "A Bader charge is not an oxidation state: in a salt it's usually smaller, and in an alloy it also counts how the atoms share the space.", "Our own script averages the atoms' charges, and gives any maximum of the density on a bond between two like atoms of a non-metal or metalloid to those atoms.", "Electrons between the atoms, as in an electride, count as an atom's unless the density has a maximum there.", "The values leave out spin–orbit coupling."], "structure": {"cell": {"a": 13.077, "b": 4.461, "c": 5.24, "beta": 111.29}, "sites": [["Ta", "4i", 0.1127, 0, 0.5599], ["V", "2a", 0, 0, 0], ["Mo", "4i", 0.2216, 0, 0.1172], ["Mo", "4i", 0.3346, 0, 0.6739], ["Mo", "4i", 0.4464, 0, 0.2208]], "relaxed_in": "r²SCAN", "starting_structure": "a calculated one from the Alexandria database"}, "values": {"mean_charges_e": {"Ta": 0.43, "V": 0.69, "Mo": -0.26}, "charges_of_unlike_sites_e": {"Mo1": -0.18, "Mo2": -0.28, "Mo3": -0.32}, "mean_basin_volumes_Å3": {"Ta": 15.6, "V": 11.2, "Mo": 16.7}}, "ground_state": {"method": "r²SCAN", "program": "our DFT code", "energy_above_hull_meV_per_atom": 53, "magnetic_order": "none"}, "run_times": {"this_property": ["Our DFT code, r²SCAN single point with Bader charges (9 atoms, 588 k-points): 21 s on 16 vCPUs (AMD EPYC)."]}}